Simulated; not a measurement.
{"formula": "C16H12Cl4N2", "space_group": "P2_1/c", "property": "orbital make-up of the electronic states", "method": {"name": "r²SCAN+rVV10, with Löwdin's projections of the states", "program": "our DFT code", "known_error": "In our tests on 61 crystals, our DFT code and VASP agreed within 0.05 eV on a centre and 1 point on a share nine times in ten, but another choice of orbitals often changes a share by 10 to 60% of itself, and typically moves a centre by 0.1 eV, or by 0.3 for an early metal's d and 0.7 for a metal's p."}, "notes": ["Our DFT code projects the states on free atoms' orbitals, made orthogonal by Löwdin's method, and our own script averages over energy, so counts and shares are approximate.", "A shell's centre is the mean energy of the middle 80% of its filled states, over all its element's atoms, and its marks are the means around their 10% and 90% points. Its count includes its share of the bonds, so a formally empty shell has one too.", "What a shell has below the lowest energy that is counted, as in the 2s bands of N, O and F, is left out, so its count can be short.", "Energies are from the valence-band top, and states are counted down to −12 eV. A shell may have gaps between its marks, so its centre is a mean and needn't be a level. Weight in a distant band can pull a mark far out, and the centre too.", "The shares of the highest filled and the lowest empty state are means over any states that are degenerate with them. Those within 0.3 eV can differ, since a flatter band nearby can outweigh that state.", "The rest of the states lies in shells that aren't named, such as most elements' outer s, or in no orbital, as between the atoms.", "The remaining notes are on the crystal's structure and ground state.", "In a crystal of molecules, the gap in r²SCAN+rVV10 was typically 35 to 45% narrower than by G₀W₀ in our tests."], "structure": {"cell": {"a": 13.332, "b": 4.443, "c": 14.726, "beta": 117.59}, "sites": [["C", "4e", 0.0412, 0.0669, 0.052], ["C", "4e", 0.1389, 0.0558, 0.7985], ["C", "4e", 0.1709, 0.2579, 0.8781], ["C", "4e", 0.1787, 0.7095, 0.687], ["C", "4e", 0.2169, 0.5711, 0.2705], ["C", "4e", 0.2844, 0.1632, 0.4327], ["C", "4e", 0.3303, 0.0151, 0.8277], ["C", "4e", 0.3652, 0.2184, 0.9084], ["H", "4e", -0.0026, 0.2475, 0.0705], ["H", "4e", 0.0509, 0.5111, 0.2562], ["H", "4e", 0.114, 0.1689, 0.0477], ["H", "4e", 0.1083, 0.1519, 0.398], ["H", "4e", 0.2442, 0.5875, 0.6766], ["H", "4e", 0.4536, 0.2221, 0.4513], ["N", "4e", 0.0739, 0.6602, 0.6305], ["Cl", "4e", 0.3255, 0.5809, 0.0353], ["Cl", "4e", 0.4345, 0.6356, 0.3019]], "relaxed_in": "r²SCAN+rVV10", "starting_structure": "a measured one from the Crystallography Open Database"}, "values": {"filled_shells": {"C 2p": {"electrons_per_atom": 2.7, "centre_eV": -5.03, "lower_mark_eV": -9.4, "upper_mark_eV": -1.1}, "H 1s": {"electrons_per_atom": 0.7, "centre_eV": -5.64, "lower_mark_eV": -9.8, "upper_mark_eV": -1.9}, "N 2p": {"electrons_per_atom": 3.6, "centre_eV": -3.08, "lower_mark_eV": -8.3, "upper_mark_eV": -0.5}, "Cl 3p": {"electrons_per_atom": 5.1, "centre_eV": -3.24, "lower_mark_eV": -6.5, "upper_mark_eV": -1.4}}, "shares_within_0.3_eV_of_the_valence_band_top_percent": {"C 2p": 62, "Cl 3p": 19, "N 2p": 16, "H 1s": 2, "the rest": 1}, "shares_within_0.3_eV_of_the_conduction_band_bottom_percent": {"C 2p": 67, "N 2p": 22, "Cl 3p": 3, "H 1s": 2, "the rest": 5}, "shares_of_the_highest_filled_state_percent": {"C 2p": 62, "Cl 3p": 17, "N 2p": 17, "H 1s": 2, "the rest": 1}, "shares_of_the_lowest_empty_state_percent": {"C 2p": 71, "N 2p": 19, "Cl 3p": 3, "H 1s": 1, "the rest": 6}}, "ground_state": {"method": "r²SCAN+rVV10", "program": "our DFT code", "energy_above_hull_meV_per_atom": 312, "magnetic_order": "none"}, "run_times": {"this_property": ["Our DFT code, r²SCAN+rVV10 single point with density of states (68 atoms, 54 k-points, 325-point k-mesh for the density of states): 3.4 min on 16 vCPUs (Intel Xeon)."]}}